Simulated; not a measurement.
{"formula": "BaCr2As2", "space_group": "I4/mmm", "property": "Raman spectrum", "method": {"name": "harmonic modes at Γ, from force constants by displacements in r²SCAN", "program": "The DFT code, with our own scripts for the modes and their symmetries", "known_error": "In our tests on 8 metals, half of 23 measured Raman lines were met within 2.1%, but three were 13 to 15% off."}, "notes": ["Only a few kinds of bond are examined in naming a mode's motion, so it may also stretch others.", "The lines' areas aren't calculated.", "Scattering by magnons is left out.", "The k-points can move a metal's low modes far: in our tests a denser mesh raised one by half in one metal, and made a large imaginary one real in another.", "The remaining notes are on the crystal's structure and ground state.", "r²SCAN can give a metal moments that are too large, or that the real one lacks, and can choose the wrong order.", "r²SCAN's large moments on Cr made several metals' volumes over 5% too large in our tests."], "caution": "Some of these results are doubtful; see the notes after them.", "structure": {"cell": {"a": 4.177, "c": 12.958}, "sites": [["Ba", "2a", 0, 0, 0], ["Cr", "4d", 0, 0.5, 0.25], ["As", "4e", 0, 0, 0.3595]], "relaxed_in": "r²SCAN", "starting_structure": "a calculated one from the Materials Project"}, "values": {"lines_allowed_by_symmetry": 4, "strongest_line_cm-1": null, "strongest_line_percent_of_area": null, "strongest_line_efficiency_1e-9_per_cm_per_sr": null, "total_efficiency_1e-9_per_cm_per_sr": null, "lines": [{"frequency_cm-1": 112, "symmetry": "Eg", "kinetic_energy_and_motion": "As 66%, Cr 34%"}, {"frequency_cm-1": 171, "symmetry": "A1g", "kinetic_energy_and_motion": "As 100%"}, {"frequency_cm-1": 209, "symmetry": "B1g", "kinetic_energy_and_motion": "Cr 100%"}, {"frequency_cm-1": 251, "symmetry": "Eg", "kinetic_energy_and_motion": "Cr 66%, As 34%; stretches Cr–As"}], "optical_modes_by_where_symmetry_allows_them": {"Raman": "A1g + B1g + 2Eg", "infrared": "2A2u + 2Eu"}}, "ground_state": {"method": "r²SCAN", "program": "dft", "energy_above_hull_meV_per_atom": 0, "magnetic_order": "antiferromagnetic"}, "notes_on_the_results": {"notes": ["In r²SCAN the crystal has no gap, so any laser would be in resonance.", "A separate calculation of its harmonic spectrum, by frozen waves, found no imaginary mode at its own wavevectors."]}, "run_times": {"this_property": ["r²SCAN finite-difference Γ-point phonons with their ground state (10 atoms, 392 k-points, spin-polarised): 7.5 min on 16 vCPUs (AMD EPYC)."]}}